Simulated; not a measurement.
{"formula": "C15H13N3O2S", "space_group": "P-1", "property": "relaxed structure and formation energy", "method": {"name": "r²SCAN+rVV10", "program": "dft", "known_error": "On molecular and organic crystals with hydrogen in our tests, none with a Hubbard U, it put 14 formation energies 0.1 eV per atom below their measured enthalpies, and made volumes 5% too small, on average. Its competing phases and elements may have used any of our builds. Put on one zero, their energies agreed within 0.13 meV per atom in nine of ten, but about one magnetic run in fifty ended in another state."}, "notes": ["The hull is built from a list of measured and predicted phases of these elements, in the same method. Most of those were relaxed by a learned potential and then loosely by DFT, which in a few left the potential's cell as it was.", "The formation energy leaves out zero-point energy, which matters with so much hydrogen, and in our tests those of compounds rich in N–H bonds lay 0.06 to 0.19 eV per atom below their measured enthalpies.", "The cohesive energy is relative to free atoms, and not to free molecules.", "An organic compound can lie far above the hull and still keep, since its bonds change only over high barriers.", "The groups are judged by their atoms' distances, and leave out bonds to metals.", "A label such as C1 counts that element's sites, in the structure's order.", "The formation energy is relative to graphite, H₂ molecules, O₂ molecules, N₂ molecules and orthorhombic S₈.", "Our list of phases has no other structure of this formula, so none was compared."], "caution": "Some of these results are doubtful; see the notes after them.", "values": {"formation_energy_eV_per_atom": -0.067, "energy_above_hull_meV_per_atom": 269, "cohesive_energy_eV_per_atom": 5.04, "band_gap_eV": 1.71, "gap_is_direct": true, "least_direct_gap_eV": 1.71, "density_g_per_cm3": 1.49, "volume_Å3_per_atom": 9.78, "magnetic_order": "none", "covalent_groups_of_non_metals_per_formula_unit": {"C15H13N3O2S": 1}, "dimensions_of_bonding": 0, "is_polar": false, "nearest_neighbours_Å": {"H–N": 1.01, "C–H": 1.08, "N–N": 1.27, "C–N": 1.34, "C–C": 1.38, "O–S": 1.44}, "neighbours": {"C1, C3, C4, C5, C8, C9, C12, C14 and C15": "1 H at 1.08 to 1.09 Å and 2 C at 1.38 to 1.41 Å (C–C–C 117 to 122°)", "C2": "2 C at 1.39 Å (122° apart) and 1 S at 1.76 Å", "C6": "2 N at 1.34 and 1.38 Å and 1 C at 1.40 Å", "C7": "1 N at 1.36 Å and 2 C at 1.39 and 1.43 Å", "C10 and C11": "3 C at 1.40 to 1.48 Å", "C13": "3 H at 1.09 Å and 1 C at 1.48 Å", "H1, H3, H4, H5, H6, H7, H8, H9, H10, H11, H12 and H13": "1 C at 1.08 to 1.09 Å", "H2": "1 N at 1.01 Å, facing 1 O at 2.08 Å (N–H···O 138°)", "O1 and O2": "1 S at 1.44 to 1.45 Å", "N1": "1 N at 1.27 Å and 1 S at 1.70 Å (N–N–S 113°)", "N2": "1 N at 1.27 Å and 1 C at 1.34 Å (N–N–C 116°)", "N3": "1 H at 1.01 Å and 2 C at 1.36 and 1.38 Å (C–N–C 108°)", "S": "2 O at 1.44 and 1.45 Å (119° apart), 1 N at 1.70 Å and 1 C at 1.76 Å"}, "lowest_mixture_of_other_formulas": [{"formula": "C", "share_of_atoms": 0.426}, {"formula": "(NH4)2S", "space_group": "Fm-3m", "share_of_atoms": 0.324, "formation_energy_eV_per_atom": -0.377, "structure_is_from": "OQMD"}, {"formula": "(NH4)2CO3·H2O", "space_group": "Pnma", "share_of_atoms": 0.25, "formation_energy_eV_per_atom": -0.855, "structure_is_from": "OQMD"}], "energy_above_that_mixture_meV_per_atom": 269}, "structure": {"cell": {"a": 6.866, "b": 9.023, "c": 12.09, "alpha": 93.96, "beta": 105.02, "gamma": 110.82}, "sites": [["C", "2i", 0.0146, 0.3143, 0.0451], ["C", "2i", 0.0878, 0.1365, 0.8771], ["C", "2i", 0.1241, 0.9036, 0.1174], ["C", "2i", 0.1595, 0.8151, 0.0314], ["C", "2i", 0.2264, 0.3531, 0.0389], ["C", "2i", 0.2191, 0.3908, 0.6152], ["C", "2i", 0.2492, 0.4836, 0.4527], ["C", "2i", 0.2645, 0.2634, 0.9551], ["C", "2i", 0.2609, 0.5039, 0.341], ["C", "2i", 0.2666, 0.5561, 0.641], ["C", "2i", 0.2842, 0.6158, 0.5377], ["C", "2i", 0.3022, 0.6568, 0.315], ["C", "2i", 0.2961, 0.647, 0.7547], ["C", "2i", 0.324, 0.7695, 0.5081], ["C", "2i", 0.3322, 0.7882, 0.3971], ["H", "2i", 0.0142, 0.615, 0.8896], ["H", "2i", 0.1719, 0.2363, 0.4598], ["H", "2i", 0.2386, 0.4028, 0.2786], ["H", "2i", 0.259, 1.0026, 0.179], ["H", "2i", 0.2667, 0.566, 0.8169], ["H", "2i", 0.1855, 0.7104, 0.7459], ["H", "2i", 0.3127, 0.6779, 0.229], ["H", "2i", 0.3236, 0.8482, 0.0252], ["H", "2i", 0.3622, 0.4525, 0.1002], ["H", "2i", 0.343, 0.8694, 0.5709], ["H", "2i", 0.359, 0.9045, 0.3711], ["H", "2i", 0.4283, 0.2906, 0.9497], ["H", "2i", 0.4619, 0.7394, 0.7898], ["O", "2i", 0.0577, 0.1138, 0.2889], ["O", "2i", 0.3437, 0.0214, 0.8055], ["N", "2i", 0.1492, 0.1451, 0.6572], ["N", "2i", 0.1932, 0.2925, 0.6933], ["N", "2i", 0.2086, 0.3485, 0.5014], ["S", "2i", 0.1332, 0.0326, 0.764]], "relaxed_in": "r²SCAN+rVV10", "before_relaxation": {"source": "a measured one from the Crystallography Open Database", "space_group": "P-1", "cell": {"a": 7.1, "b": 9.23, "c": 12.36, "alpha": 94.18, "beta": 104.16, "gamma": 111.95}, "sites": [["C", "2i", 0.001, 0.2973, 0.0337], ["C", "2i", 0.076, 0.1362, 0.8643], ["C", "2i", 0.127, 0.9085, 0.1271], ["C", "2i", 0.168, 0.8267, 0.0418], ["C", "2i", 0.202, 0.3351, 0.0282], ["C", "2i", 0.2182, 0.3899, 0.6123], ["C", "2i", 0.2456, 0.4807, 0.4554], ["C", "2i", 0.248, 0.2585, 0.9483], ["C", "2i", 0.2551, 0.4992, 0.3437], ["C", "2i", 0.2687, 0.5553, 0.6368], ["C", "2i", 0.2917, 0.6098, 0.5374], ["C", "2i", 0.2999, 0.6469, 0.3195], ["C", "2i", 0.306, 0.6476, 0.7496], ["C", "2i", 0.3338, 0.7639, 0.5067], ["C", "2i", 0.3397, 0.7764, 0.3975], ["H", "2i", 0.0226, 0.6438, 0.9108], ["H", "2i", 0.1801, 0.2575, 0.4681], ["H", "2i", 0.2317, 0.4139, 0.2897], ["H", "2i", 0.2385, 0.9938, 0.1786], ["H", "2i", 0.2437, 0.5765, 0.7961], ["H", "2i", 0.2435, 0.7233, 0.7398], ["H", "2i", 0.3039, 0.6614, 0.2463], ["H", "2i", 0.3051, 0.8555, 0.0363], ["H", "2i", 0.3128, 0.4177, 0.0821], ["H", "2i", 0.3559, 0.8511, 0.5586], ["H", "2i", 0.3716, 0.8751, 0.3758], ["H", "2i", 0.3882, 0.2846, 0.9481], ["H", "2i", 0.4565, 0.7026, 0.7856], ["O", "2i", 0.0622, 0.1053, 0.2982], ["O", "2i", 0.3237, 0.0326, 0.7947], ["N", "2i", 0.1441, 0.1504, 0.653], ["N", "2i", 0.1895, 0.2968, 0.6903], ["N", "2i", 0.2073, 0.3509, 0.5022], ["S", "2i", 0.1235, 0.0384, 0.7562]]}}, "measured": ["Measured at 298 K: a = 7.100 Å, b = 9.230 Å, c = 12.360 Å, α = 94.18°, β = 104.16° and γ = 111.95° (Chem.Commun., 2014; COD 7115987). The relaxed volume is 7.1% smaller. In the measured cell, the relaxed fractional coordinates put every atom but H within 0.23 Å of its measured place, and every H within 0.42 Å. A measured place of H is often rough, above all where it was found with X-rays, which hardly see H and put it too near the atom that it is bonded to. One C atom's nearest N in the measured crystal lies at 1.33 Å, and in the relaxed one those two lie 1.36 Å apart. Either the calculation or the measurement may be at fault, since published coordinates are often much less sure than the cell."], "notes_on_the_results": {"notes": ["DFT reaches this structure both by itself and after a learned potential has taken the relaxation's first steps. No distortion of lower symmetry was looked for, except any that an order of spins or orbitals brings, so the crystal may be unstable against one.", "Its volume ends 7% smaller than in the measured structure from which it began. The calculation leaves out thermal and zero-point expansion.", "The strongest bonds, judged by their lengths, form separate C₁₅H₁₃O₂N₃S groups, and the shortest contact between those is H–O at 2.08 Å. Between atoms other than H it is O–N at 2.91 Å.", "No moments survive from a start with parallel spins.", "The band gap is direct, at the zone-boundary point k = (0, 0, 0.5). Here k is in the reciprocal axes of the conventional cell.", "In our tests on crystals of molecules, so narrow a gap in r²SCAN+rVV10 was typically 25 to 40% narrower than HSE06's, which may itself be too narrow."]}, "run_times": {"relaxation_and_ground_state": ["The learned potential PET-MAD, first guess at the structure, which DFT may not use (68 atoms): 82 s on 4 vCPUs (AMD EPYC).", "r²SCAN+rVV10 single point, 2 runs (68 atoms, 18 k-points, spin-polarised): 15 to 17 s each on 16 vCPUs (AMD EPYC).", "r²SCAN+rVV10 relaxation, 5 runs (68 atoms): from 13 s (18 k-points, 2 steps) to 72 s (18 k-points, 20 steps) on 16 vCPUs (AMD EPYC), summing to 2.4 min.", "r²SCAN+rVV10 single point with band energies, 2 runs (68 atoms, 18 k-points): 17 s (bands at 24 k-points) and 41 s (bands at 95 k-points) on 16 vCPUs.", "Together these used 68 vCPU-minutes."]}}